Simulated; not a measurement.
{"formula": "In2S3", "space_group": "I4_1/amd", "property": "point defect", "of": {"defect": "Mg on In's site", "site": ["In", "8e", 0, 0.25, 0.2045]}, "method": {"name": "DD-RSH-CAM supercell at one k-point, with the atoms held where r²SCAN left them after a search in PBEsol, and corrected for its size", "program": "VASP 6.6.1, with our DFT code for the band gap and the permittivities, and pydefect 0.10.1 for the correction", "known_error": "Four deep acceptors' levels were 0.4 to 1.2 eV deeper than measured."}, "notes": ["VASP then ran DD-RSH-CAM on four of the defect's structures and on the perfect cell, with the atoms held. Those are the states that were stable in r²SCAN or might become so, and the hybrid hasn't tested any other charge. The valence-band top is the perfect cell's highest level, moved by r²SCAN's step from its k-point to the true top, and the gap of 2.3 eV is DD-RSH-CAM's by our DFT code. DD-RSH-CAM's share of exact exchange falls from 100% at short range to 16% at long range, which is the inverse of the crystal's electronic permittivity, and is half way between at 0.4 Å.", "Only the nearest neighbours are listed, so longer bonds may be left out.", "The remaining notes are on the crystal's structure and ground state.", "The gap in r²SCAN is typically 20 to 30% too narrow, by our tests."], "caution": "Some of these results are doubtful; see the notes after them.", "values": {"host_band_gap_eV": 2.25, "stable_charges": null, "transition_levels": [{"charges": "+2/-1", "above_valence_band_eV": null, "below_conduction_band_eV": null}]}, "structure": {"origin_choice": 2, "cell": {"a": 7.678, "c": 32.653}, "sites": [["In", "8c", 0, 0, 0], ["In", "8e", 0, 0.25, 0.2045], ["In", "16h", 0, 0.018, 0.6679], ["S", "16h", 0, 0.0066, 0.7493], ["S", "16h", 0, 0.0118, 0.0778], ["S", "16h", 0, 0.0217, 0.4129]], "relaxed_in": "r²SCAN", "starting_structure": "a measured one from the Crystallography Open Database"}, "ground_state": {"method": "r²SCAN", "program": "our DFT code", "energy_above_hull_meV_per_atom": 0, "magnetic_order": "none"}, "notes_on_the_results": {"notes": ["Charges from +3 to −1 were calculated, in a supercell of 80 atoms whose images lie 10.9 Å apart. There, at one mean-value k-point, away from Γ, VASP relaxed 18 defect structures with PBEsol, and then, with r²SCAN, the best at each charge that the defect held. A relaxation stops, often at its first step in the second functional, once it is predicted to gain under 4 meV more in the first or 8 meV in the second, and that gain is counted. One that runs out of steps may have up to 50 meV left. The size correction (after Kumagai and Oba) uses a static permittivity of 12.2 to 12.8 by axis. Of three sites it is on the one that is lowest at a charge of −1, by 0.29 and 0.34 eV in PBEsol. Its other charges were started only there, and on another site its levels may differ.", "The study in r²SCAN has these doubts. The closed shell at a charge of +1 came out unstable beside a stable open one, from whose structure it wasn't started. So a lower form or spin of it may have been missed, and its energy and levels aren't settled. By this method a hole also traps itself in the perfect crystal, by 0.33 eV, so no more than the rest of its depth binds it to the defect. The hybrid ran only on its structures, so a level beside a charge of +1 isn't settled here either.", "As the Fermi level rises through the gap, the defect's charge seems to go from +2 to −1. (+2/−1) isn't settled, and came out 0.62 eV above the valence-band top and 1.63 eV below the conduction-band bottom. It takes more than one electron at once (negative U), and there the charge +1 lies 0.11 eV higher and 0 lies 0.04 eV higher.", "Counting from the valence-band top, the study from r²SCAN's energies, in HSE06's gap of 1.9 eV, has (+2/0) unsettled at 0.16 eV; (0/−1) at 0.53 eV. That puts (0/−1) 1.33 eV below HSE06's conduction-band bottom. That study's energy at a charge of 0 isn't plain r²SCAN's, whose self-interaction tends to spread a carrier. The trapped hole's energy is taken from its orbital, as calculated in the same structure without that carrier. Not all of that study's levels are settled.", "At a charge of −1, it has 4 S at 2.47 Å, where In had 4 S at 2.49 Å. At a charge of +2, with one unpaired electron and 92% of the atoms' spin on two S, it has 4 S at 2.34 to 2.51 Å, where In had 4 S at 2.49 Å, and lies 0.7 Å off the site, and 2 S atoms have moved 1.0 Å towards the defect's site, and two S have formed a bond of 1.99 Å.", "At a charge of +2, DD-RSH-CAM leaves a force of 0.7 eV/Å, net of any in the perfect cell, on an atom, so that state might gain up to some tenths of an eV by relaxing. With self-interaction taken out, the study in r²SCAN traps a hole 0.53 eV from the valence-band top, at a charge of 0. Methods can differ by half an eV or more on such a carrier, even on one structure."]}, "run_times": {"this_property": ["Our DFT code, r²SCAN DFPT permittivity and Born charges with their ground state (40 atoms, 25 k-points, further k-points of its own for the field's response): 1.7 min on 16 vCPUs (AMD EPYC).", "Our DFT code, RPA@r²SCAN dielectric matrix at one q-point with its ground state (40 atoms, 1 k-point, 4,015 empty bands, 100 eV screening cutoff): 2.7 min on 16 vCPUs (AMD EPYC).", "Our DFT code, DD-RSH-CAM single point (40 atoms, 9 k-points): 97 s on 32 vCPUs (Intel Xeon).", "Our DFT code, DD-RSH-CAM's screened stand-in single point with band energies (40 atoms, 9 k-points, bands at 1 k-point): 1.9 min on 32 vCPUs (AMD EPYC).", "Our DFT code, r²SCAN single point (40 atoms, 9 k-points): 25 s on 4 vCPUs (Intel Xeon Platinum 8259CL).", "Our DFT code, HSE06 single point with band energies (40 atoms, 9 k-points, bands at 1 k-point): 75 s on 32 vCPUs (AMD EPYC).", "Our DFT code, r²SCAN single point with band energies (40 atoms, 25 k-points, bands at 4 k-points): 55 s on 4 vCPUs (Intel Xeon Platinum 8259CL).", "Our DFT code, r²SCAN DFPT Γ-point phonons, permittivity and Born charges with their ground state (40 atoms, 25 k-points, further k-points of its own for the field's response): 10 s on one H100 GPU.", "pydefect, finite-size charge corrections, 26 runs: 2 to 4 s each on 4 vCPUs (AMD EPYC), summing to 81 s.", "Its runs, timed or not, include those on the perfect crystal, and the semilocal search for the defect's structures."]}}